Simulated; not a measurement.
{"step": "IrF6* + SiH3* → IrF5* + SiH3F*", "face": "Ir(211)", "about": "Part of a network of reactions for the thermal atomic layer deposition of Ir on itself. The slab was cut from the crystal at rev-vdW-DF2's lattice (a = 3.859 Å), and is 8.5 Å thick, with its lowest 50% of atoms held. It has (111) terraces three atoms wide, between (100) steps. In rev-vdW-DF2's tests of this slab with Cl, CO and an adatom, a finer k-mesh than the energies' moved an energy of adsorption by up to 0.008 eV (0.4%), a wider cell (where the site was the same) by 0.009 eV (0.5%), and more held layers by 0.02 eV (1.2%), where the percentages are of those energies' mean size.", "method": "Plane-wave PAW DFT in our DFT code. rev-vdW-DF2 made the structures and vibrations, from starts that learned potentials proposed, and r²SCAN+rVV10, optB88-vdW and RPBE are single points on those structures. optB88-vdW is close kin to rev-vdW-DF2, so their agreement shows little, and RPBE has no dispersion, so it binds large fragments too weakly. A star marks what is adsorbed. Each fragment is alone in its cell on a clean face, where a film that grows is crowded and rough. Energies are electronic, with no zero-point energy unless they say so. The slab is Ir72, with its lowest 36 atoms held, in a cell of 1.09 nm² by 25 Å, with a dipole correction. Its k-mesh is 2×2 shifted for structures and 3×3 shifted for energies, which are extrapolated from a Gaussian smearing of 0.2 eV. Each energy had a search for lower electronic states. rev-vdW-DF2's also tested for a magnet, and the other methods have spin only where it found one. Reactants and products are each at their lowest found, and apart, from runs that aren't among those timed here. For a metal complex that any cycle doses, a whole silane, H2, O2, O3 and N2O, that is only among the forms in which it lands from the gas.", "search": "The learned potential PET-MAD began 36 scans and 80 guesses with the bonds half made, and refined the lowest.", "known_errors": ["Against 9 binding energies of H, O and small molecules on Ru, Rh and Ir, derived from measurements, the mean absolute error was 0.33 eV (29% of the mean size) in rev-vdW-DF2, 0.49 (43%) in r²SCAN+rVV10, 0.33 (29%) in optB88-vdW and 0.29 (25%) in RPBE. In rev-vdW-DF2, all of them were too strong. RPBE's error is mostly that of NH₃ and two alkanes, which it binds too weakly or not at all. In rev-vdW-DF2, 7 differences between them of over 0.2 eV (0.61 on average) were 25% off, and 100% had the right sign. So rev-vdW-DF2 missed our pass mark (0.2 eV and 25%, with differences under 50% off and 85% right in sign). Trends between faces are barely tested. No measured case had a halogen, a precursor or a large ligand, or was on Mo or a compound.", "In all 26 whole reactions that were checked against tabulated enthalpies (of metal halides, carbonyls and RuO₄), all four methods put the way from the gaseous precursor to the film too far uphill, by a mean 1.6 to 1.9 eV a molecule (47% to 57% of the mean size). Their spread doesn't show this error, and how it's shared among the steps is unknown.", "A random 162 steps were searched again on PET-MAD alone, about three times as hard and from another seed. In rev-vdW-DF2 its top was over 0.1 eV lower (about 14% of a typical barrier) in 24, and that much higher in 11. Only 10 of the lower ones were converged saddles that lead to the products, and those were at most 0.5 eV lower.", "As a test of the program alone, VASP made r²SCAN+rVV10 single points on the same structures for 1099 steps of smaller fragments without spin. Its barriers differed from our DFT code's by a mean 0.004 eV (0.6% of their mean size), and by at most 0.03."], "outcome": "Its barrier is unknown, which doesn't show that the step is slow. The search with the potential found no path from these reactants to these products.", "notes": ["SiH3* has no energy, as it relaxed to SiH* + 2 H*.", "SiH3F* is taken as it lands from the gas, with no full bond from its Si to the slab. A form with one may be much lower, and may be the one in which it lands on another face."], "run_times": ["a search for a fragment's poses with the learned potential PET-MAD (79 atoms): 738 s on 16 vCPUs (AMD EPYC).", "a search for a step's saddles with the learned potential PET-MAD (83 atoms): 1,625 s on 16 vCPUs (AMD EPYC)."]}